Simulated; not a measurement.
{"formula": "K2PbO3", "space_group": "Pnma", "property": "electric field gradients and quadrupole couplings", "method": {"name": "r²SCAN", "program": "dft", "known_error": "In our tests on 74 crystals, 83 quadrupole couplings of various elements lay typically 10% from the measured ones, and within 25% four times in five, though small ones can be far off."}, "notes": ["The gradients are for atoms at rest. Vzz is the tensor's principal value of largest size. A coupling is the size of eQVzz/h, for the isotope's tabulated quadrupole moment Q (Stone, IAEA, INDC(NDS)-0833, 2021). A site's number counts its element's sites in the structure's order.", "Spin–orbit coupling is left out, which can move the gradients at and beside Pb. In our tests it moved some heavy elements' by next to nothing, and Bi's in Bi₂Se₃ by over half.", "We haven't compared a gradient at Pb with measurement, so the known error doesn't cover it.", "The remaining notes are on the crystal's structure and ground state.", "A real form can lie above another if it is made at high pressure or temperature. DFT can also misrank two forms, as r²SCAN puts rutile above anatase, and hcp Co above bcc.", "The gap in r²SCAN is typically 20 to 30% too narrow, by our tests."], "caution": "Some of these results are doubtful; see the notes after them.", "structure": {"cell": {"a": 6.019, "b": 10.572, "c": 6.954}, "sites": [["K", "8d", 0.2314, 0.0857, 0.1117], ["Pb", "4c", 0.2689, 0.25, 0.6508], ["O", "4c", 0.3743, 0.25, 0.3736], ["O", "8d", 0.0066, 0.1158, 0.719]], "relaxed_in": "r²SCAN", "starting_structure": "a calculated one from the Materials Project"}, "values": {"sites": {"K": {"Vzz_1e21_V_per_m2": 1.54, "asymmetry": 0.95, "Vzz_axis": "at 55° to its shortest bond (to O)", "isotope": "39K", "quadrupole_coupling_size_MHz": 2.25, "highest_NQR_line_MHz": 1.28}, "Pb": {"Vzz_1e21_V_per_m2": -21.2, "asymmetry": 0.24}, "O1": {"Vzz_1e21_V_per_m2": 14.4, "asymmetry": 0.09, "isotope": "17O", "quadrupole_coupling_size_MHz": 8.94, "highest_NQR_line_MHz": 2.68}, "O2": {"Vzz_1e21_V_per_m2": -8.01, "asymmetry": 0.82, "isotope": "17O", "quadrupole_coupling_size_MHz": 4.96, "highest_NQR_line_MHz": 1.35}}}, "ground_state": {"method": "r²SCAN", "program": "dft", "energy_above_hull_meV_per_atom": 27, "magnetic_order": "none"}, "notes_on_the_results": {"notes": ["Where the asymmetry is near 1, Vzz's sign and axis say little.", "The remaining notes are on the crystal's structure and ground state.", "The crystal lies 27 meV per atom above another structure of this formula, a measured one (COD 1527292) in space group P6_3/mcm."]}, "run_times": {"this_property": ["r²SCAN single point with electric field gradients (24 atoms, 90 k-points): 6 s on 16 vCPUs (AMD EPYC)."]}}